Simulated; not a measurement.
{"formula": "LiGaS2", "space_group": "Pna2_1", "property": "formation and cohesive energy", "units": {"formation energy": "eV per atom", "cohesive energy": "eV per atom"}, "notes": ["The measured volume is a single paper's, mostly at room temperature, and other papers' can differ from it by 1 or 2%.", "These energies are for 0 K, without zero-point motion, and without spin–orbit coupling unless their method names it.", "The starting structure is a measured one from the Crystallography Open Database, with 16 atoms in the primitive cell.", "A method without structure_from relaxed the crystal itself. Its time sums all of its runs on this crystal, with any search of magnetic orders. A method with structure_from starts from that ground state, whose runs its time leaves out, and so does one with relaxed_again_from, which then relaxes the crystal by its own method. Runs on elements and free atoms, which many crystals share, are mostly left out too. Machines differ, so like runs' times can differ severalfold. K-points are counted before symmetry."], "calculated": {"the local density approximation": [{"method": "LDA", "program": "our DFT code", "notes": ["Its PAW files were made for PBE, and in tests two programs' LDA formation energies typically differed by 0.01 eV per atom, and by 0.02 in oxides."], "values": {"formation energy": -1.07}, "volume_above_measured_percent": -4.5, "vCPU_hours": 0.057, "longest_run": "Our DFT code, LDA single point with band energies (16 atoms, 36 k-points, bands at 55 k-points): 14 s on 4 vCPUs (AMD EPYC)"}], "GGAs": [{"method": "BLYP", "program": "our DFT code", "values": {"formation energy": -1.109}, "volume_above_measured_percent": 7.9, "vCPU_hours": 0.061, "longest_run": "Our DFT code, BLYP single point with band energies (16 atoms, 36 k-points, bands at 66 k-points): 17 s on 4 vCPUs (AMD EPYC)"}, {"method": "PBE", "program": "VASP 6.6.1", "values": {"formation energy": -1.034}, "volume_above_measured_percent": 3.6}, {"method": "PBE", "program": "our DFT code", "values": {"formation energy": -1.041}, "volume_above_measured_percent": 3.3, "vCPU_hours": 0.054, "longest_run": "Our DFT code, PBE single point with band energies (16 atoms, 36 k-points, bands at 55 k-points): 15 s on 4 vCPUs (AMD EPYC)"}, {"method": "PBEsol", "program": "our DFT code", "values": {"formation energy": -1.039}, "volume_above_measured_percent": -0.6, "vCPU_hours": 0.054, "longest_run": "Our DFT code, PBEsol single point with band energies (16 atoms, 36 k-points, bands at 55 k-points): 15 s on 4 vCPUs (AMD EPYC)"}, {"method": "PBEsol", "program": "VASP 6.6.1", "values": {"formation energy": -1.034}, "volume_above_measured_percent": -0.5}, {"method": "revPBE", "program": "our DFT code", "values": {"formation energy": -1.0}, "volume_above_measured_percent": 6.8, "vCPU_hours": 0.059, "longest_run": "Our DFT code, revPBE single point with band energies (16 atoms, 36 k-points, bands at 55 k-points): 16 s on 4 vCPUs (AMD EPYC)"}, {"method": "RPBE", "program": "our DFT code", "values": {"formation energy": -1.0}, "volume_above_measured_percent": 7.6, "vCPU_hours": 0.058, "longest_run": "Our DFT code, RPBE single point with band energies (16 atoms, 36 k-points, bands at 55 k-points): 16 s on 4 vCPUs (AMD EPYC)"}], "GGAs with dispersion forces": [{"method": "BEEF-vdW", "program": "VASP 6.6.1", "values": {"formation energy": -1.075}, "volume_above_measured_percent": 3.6}, {"method": "optB86b-vdW", "program": "VASP 6.6.1", "values": {"formation energy": -1.077}, "volume_above_measured_percent": 0.9}, {"method": "optB88-vdW", "program": "VASP 6.6.1", "values": {"formation energy": -1.12}, "volume_above_measured_percent": 1.7}, {"method": "PBE+D3", "program": "our DFT code", "values": {"formation energy": -1.081}, "volume_above_measured_percent": -1.7, "vCPU_hours": 0.054, "longest_run": "Our DFT code, PBE+D3 single point with band energies (16 atoms, 36 k-points, bands at 55 k-points): 14 s on 4 vCPUs (AMD EPYC)"}, {"method": "rev-vdW-DF2", "program": "VASP 6.6.1", "values": {"formation energy": -1.079}, "volume_above_measured_percent": 1.1}, {"method": "revPBE+D3", "program": "our DFT code", "values": {"formation energy": -1.098}, "volume_above_measured_percent": -3.5, "vCPU_hours": 0.059, "longest_run": "Our DFT code, revPBE+D3 single point with band energies (16 atoms, 36 k-points, bands at 55 k-points): 14 s on 4 vCPUs (AMD EPYC)"}, {"method": "rVV10", "program": "VASP 6.6.1", "values": {"formation energy": -1.083}, "volume_above_measured_percent": 2.3}, {"method": "vdW-DF-cx", "program": "VASP 6.6.1", "values": {"formation energy": -1.054}, "volume_above_measured_percent": 0.8}, {"method": "vdW-DF2", "program": "VASP 6.6.1", "values": {"formation energy": -1.155}, "volume_above_measured_percent": 7.5}, {"method": "vdW-DF3-opt2", "program": "VASP 6.6.1", "values": {"formation energy": -1.079}, "volume_above_measured_percent": 0.3}], "meta-GGAs": [{"method": "LAK", "program": "VASP 6.6.1", "values": {"formation energy": -1.252}, "volume_above_measured_percent": 2.6}, {"method": "MS2", "program": "VASP 6.6.1", "values": {"formation energy": -1.119}, "volume_above_measured_percent": 0.1}, {"method": "r²SCAN", "program": "our DFT code", "values": {"formation energy": -1.193, "cohesive energy": 3.77}, "volume_above_measured_percent": 0.8, "vCPU_hours": 0.13, "longest_run": "Our DFT code, r²SCAN single point (16 atoms, 120 k-points): 23 s on 4 vCPUs (AMD EPYC)"}, {"method": "r²SCAN", "program": "VASP 6.6.1", "values": {"formation energy": -1.192, "cohesive energy": 3.76}, "volume_above_measured_percent": 0.9}, {"method": "r²SCAN", "program": "ABINIT 10.8.3", "values": {"formation energy": -1.199}, "volume_above_measured_percent": 0.8}, {"method": "r²SCAN+D3", "program": "our DFT code", "values": {"formation energy": -1.207}, "volume_above_measured_percent": -1.3, "vCPU_hours": 0.089, "longest_run": "Our DFT code, r²SCAN+D3 single point (16 atoms, 120 k-points): 13 s on 4 vCPUs (AMD EPYC)"}, {"method": "r²SCAN+D4", "program": "our DFT code", "values": {"formation energy": -1.197}, "volume_above_measured_percent": -0.7, "vCPU_hours": 0.079, "longest_run": "Our DFT code, r²SCAN+D4 single point (16 atoms, 120 k-points): 13 s on 4 vCPUs (AMD EPYC)"}, {"method": "r²SCAN+rVV10", "program": "our DFT code", "values": {"formation energy": -1.19, "cohesive energy": 3.89}, "volume_above_measured_percent": -0.6, "vCPU_hours": 0.17, "longest_run": "Our DFT code, r²SCAN+rVV10 single point with band energies (16 atoms, 36 k-points, bands at 55 k-points): 19 s on 16 vCPUs (AMD EPYC)"}, {"method": "SCAN", "program": "VASP 6.6.1", "values": {"formation energy": -1.176}, "volume_above_measured_percent": 0.2}], "hybrid functionals": [{"method": "B3LYP", "program": "our DFT code", "values": {"formation energy": -1.232}, "volume_above_measured_percent": 4.7, "vCPU_hours": 0.35, "longest_run": "Our DFT code, B3LYP relaxation (16 atoms, 12 k-points, 5 steps): 25 s on 16 vCPUs (AMD EPYC)"}, {"method": "HSE06", "program": "our DFT code", "values": {"formation energy": -1.161}, "volume_above_measured_percent": 1.3, "vCPU_hours": 0.47, "longest_run": "Our DFT code, HSE06 relaxation (16 atoms, 12 k-points, 4 steps): 47 s on 16 vCPUs (Intel Xeon)"}, {"method": "HSE06", "program": "VASP 6.6.1", "values": {"formation energy": -1.149}, "volume_above_measured_percent": 1.3}, {"method": "HSE06+D3", "program": "our DFT code", "values": {"formation energy": -1.203}, "volume_above_measured_percent": -3.8, "vCPU_hours": 0.39, "longest_run": "Our DFT code, HSE06 single point with band energies (16 atoms, 3×3×3 k-mesh, bands at 3 k-points): 29 s on 16 vCPUs (Intel Xeon)"}, {"method": "HSEsol", "program": "our DFT code", "values": {"formation energy": -1.166}, "volume_above_measured_percent": -1.3, "vCPU_hours": 0.93, "longest_run": "Our DFT code, HSEsol relaxation (16 atoms, 12 k-points, 4 steps): 2.1 min on 16 vCPUs (Intel Xeon)"}, {"method": "PBE0", "program": "our DFT code", "values": {"formation energy": -1.174}, "volume_above_measured_percent": 1.1, "vCPU_hours": 0.51, "longest_run": "Our DFT code, PBE0 single point with band energies (16 atoms, 3×3×3 k-mesh, bands at 2 k-points): 39 s on 16 vCPUs (AMD EPYC)"}, {"method": "r²SCAN0", "program": "our DFT code", "values": {"formation energy": -1.267}, "volume_above_measured_percent": 0.2, "vCPU_hours": 0.42, "longest_run": "Our DFT code, r²SCAN0 single point with band energies (16 atoms, 3×3×3 k-mesh, bands at 2 k-points): 26 s on 16 vCPUs (AMD EPYC)"}, {"method": "r²SCANh", "program": "our DFT code", "values": {"formation energy": -1.224}, "volume_above_measured_percent": 0.7, "vCPU_hours": 0.43, "longest_run": "Our DFT code, r²SCANh relaxation (16 atoms, 12 k-points, 3 steps): 45 s on 16 vCPUs (AMD EPYC)"}]}, "without_a_value": [{"methods": ["AM05 in VASP"], "why": "It ran, and gave no value of this that we count. Its report says: Elemental S couldn't be calculated in AM05, so there is no formation energy."}, {"methods": ["revTPSS in VASP"], "why": "Our set-up doesn't run it."}, {"methods": ["r²SCAN-L in VASP"], "why": "Our set-up doesn't run it."}, {"methods": ["OFR2 in VASP"], "why": "Our set-up doesn't run it."}]}